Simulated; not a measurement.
{"molecule": "FeH2(CO)2", "what": "The cross section and rate for the ionisation of dicarbonyldihydridoiron by electrons, with its polarisability, in the gas", "formula": "C2H2FeO2", "ligands": {"CO": "carbonyl"}, "about": "Each species is calculated as one molecule in vacuum, in its lowest form found. Molecules are chosen to fill series, and some have never been made.", "series": ["The ions of Fe(CO)2X2, in the gas", "The ions of FeHₙ(CO)2, in the gas", "The ions of FeH2(CO)ₙ, in the gas"], "method": {"structure": "The lowest form found of the neutral, a triplet, from starts that the learned potential OrbMol-v2 proposed. It was relaxed in ωB97X-D3(BJ), in PySCF.", "cross_section": "The binary-encounter-Bethe (BEB) model of Kim and Rudd (Phys. Rev. A 50, 3954), a formula with no fitted constant, on the binding and kinetic energies of Hartree–Fock orbitals from PySCF 2.15.1. Those are in def2-TZVP. The level with the largest share (98%) of the orbital that ωB97X-D3(BJ)'s ion lacks is moved to ωB97M-V's vertical ionisation energy, as is any that lies above that, and the others keep Hartree–Fock's energies, which are often too deep. The rates depend strongly on those levels, so they're rougher than the peak. It's the total over all the ions that a collision gives, but leaves out excitation followed by autoionisation. Orbitals of like energies are listed together. Atoms beyond Ne have that basis uncontracted, and SBKJC core potentials, after Huo and Kim (Chem. Phys. Lett. 319, 576). Ionisation from those cores is left out.", "on_G₀W₀'s_levels": "The same sum, on ωB97X-D3(BJ)'s orbitals in that basis, with their binding energies from PySCF's G₀W₀ (density-fitted, by analytic continuation), and with no level moved. Each estimates a band of the photoelectron spectrum, without spin–orbit coupling, though beyond about 20 eV a real band often breaks up into satellites. Levels that DFT puts deeper than 40 eV only keep DFT's energies, and are marked so. A level's make-up is Löwdin's, in the free atoms' orbitals. Each spin has levels of its own, which only roughly stand for the ion's multiplets.", "dipole_and_polarisability": "ωB97M-V without its VV10 term, in PySCF, with all electrons in x2c-TZVPPall and diffuse functions. The polarisability is the electronic part alone, from the dipole in small static fields."}, "checks_against_measurements": ["On 1 measured peak cross section of a transition metal's compound, BEB on Hartree–Fock's levels is off by 0.30 Å² (2.0%), but that is too few to judge. BEB on G₀W₀'s levels is off by 9.7%.", "The rates, and the cross sections away from the peak, aren't checked.", "On 23 measured first photoelectron bands of transition metals' compounds (mostly closed shells), G₀W₀ is off by a mean of 0.25 eV (2.6%) and at most 0.7 eV, which passes the limit of 5% that was set beforehand. Their deeper levels aren't checked.", "On 16 measured polarisabilities (of hydrides, halides, three metallocenes and OsO4), ωB97M-V is off by a mean of 0.31 Å³ (3.6%), which passes the limit of 6% that was set beforehand, as do its trends. It had no case like this one, so this counts as unchecked."], "vertical_ionisation_energy_eV": {"ωB97M-V": 8.97, "PBE0-D3(BJ)": 9.0, "r²SCAN-D4": 9.23, "B2GP-PLYP-D3(BJ)": 9.16, "CCSD(T)": 9.02}, "Hartree–Fock_orbitals_[binding_eV,kinetic_eV,electrons]": [[10.0, 18.7, 1], [10.6, 18.7, 1], [11.7, 34.8, 1], [12.0, 52.9, 1], [12.1, 158.4, 1, "moved to the ionisation energy"], [12.4, 163.8, 1], [15.0, 174.4, 1], [15.5, 175.7, 1], [16.2, 164.9, 1], [17.0, 197.4, 1], [17.3, 50.0, 2], [18.1, 53.7, 5], [18.3, 60.1, 3], [19.2, 48.6, 1], [19.6, 69.6, 1], [22.7, 69.6, 4], [41.9, 78.2, 4], [70.0, 103.5, 2], [73.0, 102.9, 1], [76.3, 104.3, 1], [78.8, 105.1, 2], [112.1, 56.2, 1], [117.9, 56.7, 1], [310.2, 436.2, 4], [562.9, 794.4, 4]], "BEB_cross_section_Å²": {"10 eV": 0.0256, "12 eV": 0.378, "15 eV": 1.18, "20 eV": 2.58, "30 eV": 5.37, "50 eV": 7.97, "70 eV": 8.83, "100 eV": 9.03, "200 eV": 7.84, "500 eV": 5.04, "1000 eV": 3.19}, "its_peak": {"eV": 93, "Å²": 9.04}, "BEB_rate_coefficient_for_Maxwellian_electrons_m³_per_s": {"kT = 2 eV": {"value": 2e-16, "with_the_methods'_highest_and_lowest_ionisation_energies": [1.9e-16, 2e-16]}, "kT = 3 eV": {"value": 1.6e-15, "with_the_methods'_highest_and_lowest_ionisation_energies": [1.5e-15, 1.6e-15]}, "kT = 5 eV": {"value": 1e-14, "with_the_methods'_highest_and_lowest_ionisation_energies": [1e-14, 1e-14]}, "kT = 10 eV": {"value": 5.4e-14, "with_the_methods'_highest_and_lowest_ionisation_energies": [5.4e-14, 5.4e-14]}}, "on_G₀W₀'s_levels": {"G₀W₀_levels_[binding_eV,kinetic_eV,electrons,make-up]": [[8.8, 148.5, 1, "83% Fe 3d"], [8.9, 156.8, 1, "85% Fe 3d"], [9.9, 20.9, 2, "82% H 1s"], [10.4, 170.7, 2, "89% Fe 3d"], [10.8, 135.6, 1, "67% Fe 3d"], [11.4, 194.7, 1, "100% Fe 3d"], [11.5, 62.2, 1, "48% H 1s, 40% Fe 3d"], [12.4, 119.6, 1, "69% Fe 3d, 26% H 1s"], [15.1, 51.2, 2, "44% C 2s, 33% C 2p"], [16.6, 55.0, 9, "62% O 2p, 28% C 2p"], [17.0, 64.2, 1, "35% O 2p, 20% C 2p"], [19.6, 68.7, 4, "48% O 2p, 22% C 2s"], [35.6, 79.4, 4, "57% O 2s"], [62.5, 103.1, 3, "99% Fe 3p", "DFT's"], [65.3, 104.2, 2, "98% Fe 3p", "DFT's"], [66.4, 104.5, 1, "100% Fe 3p", "DFT's"], [98.0, 55.9, 1, "97% Fe 3s", "DFT's"], [100.9, 56.4, 1, "97% Fe 3s", "DFT's"], [283.5, 435.3, 4, "100% C 1s", "DFT's"], [525.9, 793.7, 4, "100% O 1s", "DFT's"]], "BEB_cross_section_Å²": {"10 eV": 0.0828, "12 eV": 0.643, "15 eV": 1.61, "20 eV": 3.53, "30 eV": 6.77, "50 eV": 9.67, "70 eV": 10.6, "100 eV": 10.8, "200 eV": 9.35, "500 eV": 6.0, "1000 eV": 3.79}, "its_peak": {"eV": 91, "Å²": 10.8}, "BEB_rate_coefficient_for_Maxwellian_electrons_m³_per_s": {"kT = 2 eV": 3.1e-16, "kT = 3 eV": 2.2e-15, "kT = 5 eV": 1.4e-14, "kT = 10 eV": 7e-14}, "agreement": "Its first level, at 8.75 eV, is 2% below ωB97M-V's vertical ionisation energy. Its peak is 20% above that on Hartree–Fock's levels, and its rate at kT = 3 eV is 44% above theirs."}, "in_ωB97M-V": {"dipole_moment_D": 0.0, "mean_polarisability_Å³": 9.56}, "atoms_in_ωB97X-D3(BJ)_Å": "Fe 0.000 0.000 0.000; H 1.556 -0.143 0.256; H -1.555 0.144 -0.260; C 0.085 1.775 0.464; O 0.136 2.869 0.752; C -0.085 -1.776 -0.460; O -0.139 -2.871 -0.741", "run_times": ["ωB97X-D3(BJ) relaxations of a neutral species, with its vibrations, and its single points in four functionals and with spin–orbit coupling, and its ions at that structure, its Hartree–Fock orbitals and its dipole in small fields, in PySCF (7 atoms): 2,151 s on 4 vCPUs (AMD EPYC).", "ωB97X-D3(BJ) single points of a neutral and its cation, with the neutral's Hartree–Fock orbitals and G0W0 levels, in PySCF (7 atoms): 89 s on 4 vCPUs (Intel Xeon)."]}